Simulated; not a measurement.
{"formula": "ScAlSe3", "space_group": "Ama2", "property": "dielectric response", "method": {"name": "r²SCAN perturbation theory for the field, and r²SCAN+rVV10 finite displacements for the vibrations, at 0 K", "program": "dft", "known_error": "In our tests against measurements, in r²SCAN, electronic permittivities over 5, in transition metals' compounds, were typically 16% too high (12 crystals), and static ones under 20 in those compounds were 13% off (10, mostly measured at room temperature)."}, "notes": ["The indices and the reflectance, at normal incidence, hold well below the gap and above the vibrations, and the polarisability is by Clausius and Mossotti's relation. A single permittivity is a mean over directions, and the single index and the reflectance follow from the mean electronic permittivity. The principal indices are listed lowest first, and the birefringence is their spread.", "Tensors have x along a and y in the plane of a and b, and a Born tensor is that of the atom at its site's listed position, with a row for each direction of the field. An element's sites are numbered in the structure's order.", "The listed frequencies are harmonic, at Γ and transverse, with each degenerate set given once. Stability away from Γ wasn't calculated.", "The remaining notes are on the crystal's structure and ground state.", "The gap in r²SCAN+rVV10 is typically 20 to 30% too narrow, by our tests."], "caution": "Some of these results are doubtful; see the notes after them.", "structure": {"cell": {"a": 3.863, "b": 21.444, "c": 6.375}, "sites": [["Sc", "4b", 0.25, 0.1714, 0], ["Al", "4b", 0.25, 0.3751, 0.0724], ["Se", "4b", 0.25, 0.0747, 0.7225], ["Se", "4b", 0.25, 0.2754, 0.2504], ["Se", "4b", 0.25, 0.3865, 0.7064]], "relaxed_in": "r²SCAN+rVV10", "starting_structure": "a calculated one from the Alexandria database"}, "values": {"static_permittivity": 10.3, "electronic_permittivity": 5.92, "ionic_permittivity": 4.34, "refractive_index": 2.43, "principal_refractive_indices": [2.144, 2.562, 2.571], "birefringence": 0.428, "reflectance_below_the_gap": 0.174, "electronic_polarisability_Å3_per_formula_unit": 19.6, "static_permittivity_tensor": [[13.0, 0, 0], [0, 5.71, 0], [0, 0, 12.0]], "electronic_permittivity_tensor": [[6.61, 0, 0], [0, 4.6, 0], [0, 0, 6.56]], "born_charges_e": [{"site": "Sc", "mean": 3.46, "tensor": [[4.35, 0, 0], [0, 2.19, 0.63], [0, 0.23, 3.83]]}, {"site": "Al", "mean": 2.4, "tensor": [[2.63, 0, 0], [0, 1.32, 0.17], [0, -0.22, 3.24]]}, {"site": "Se1", "mean": -1.67, "tensor": [[-2.29, 0, 0], [0, -0.92, -0.25], [0, -0.34, -1.81]]}, {"site": "Se2", "mean": -2.09, "tensor": [[-2.1, 0, 0], [0, -1.82, -0.36], [0, -0.72, -2.35]]}, {"site": "Se3", "mean": -2.09, "tensor": [[-2.6, 0, 0], [0, -0.76, -0.37], [0, -0.62, -2.91]]}], "infrared_active_frequencies_cm-1": [51, 73, 81, 88, 97, 113, 121, 122, 155, 183, 187, 190, 204, 218, 235, 265, 265, 317, 344, 359, 401, 407], "permittivity_that_each_adds": [0.01, 0.0, 0.0, 0.01, 0.01, 0.01, 0.09, 0.02, 0.05, 0.32, 0.0, 0.01, 1.63, 0.85, 0.15, 0.3, 0.02, 0.41, 0.17, 0.0, 0.28, 0.0], "other_optical_frequencies_cm-1": [45, 98, 124, 203, 317], "highest_polar_longitudinal_frequency_cm-1": 434}, "ground_state": {"method": "r²SCAN+rVV10", "program": "dft", "energy_above_hull_meV_per_atom": 25, "magnetic_order": "none"}, "notes_on_the_results": {"notes": ["Light that passes straight through the layers has indices of 2.562 and 2.571, which differ by 0.009.", "For a field straight across the layers the static permittivity is 5.71. Of the 4.34 that the ions add to the mean permittivity, 1.63 comes from the vibration at 204 cm⁻¹ (kinetic energy 75% Sc and 25% Se), 0.85 from that at 218 cm⁻¹ (49% Se and 49% Sc) and 0.41 from that at 317 cm⁻¹ (75% Al and 25% Se). The lowest vibration that adds 0.1 or more is at 183 cm⁻¹ (81% Se and 17% Sc), and adds 0.32. The polar vibrations' mean frequency, weighted by what each adds and taken over inverse squares, is 217 cm⁻¹. That leaves out those under 121 cm⁻¹, which together add only 0.04.", "The lowest optical vibration's kinetic energy is 75% Se and 16% Sc, and the highest one's 83% Al and 12% Se.", "In this method a strain lowers the structure's energy, so it is mechanically unstable, and these values are for it undistorted.", "The remaining notes are on the crystal's structure and ground state.", "The crystal lies 25 meV per atom above another structure of this formula, one built by analogy with a form of ScGaSe₃, in space group Pnma."]}, "run_times": {"this_property": ["r²SCAN+rVV10 finite-difference Γ-point phonons with their ground state (10 atoms, 60 k-points): 69 s on 16 vCPUs (AMD EPYC).", "r²SCAN DFPT permittivity and Born charges with their ground state (10 atoms, 60 k-points, further k-points of its own for the field's response): 31 s on 16 vCPUs (AMD EPYC).", "Together these used 27 vCPU-minutes."]}}